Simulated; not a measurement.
{"formula": "EuIr4In2Ge4", "space_group": "I-42m", "property": "Bader charges", "method": {"name": "r²SCAN, with Bader's analysis of the density", "program": "our DFT code", "known_error": "In our tests on over 100 crystals, our DFT code's and VASP's mean charges of an element differed by 0.01 e in the median, and by about 0.3 e at most, in perchlorates, where our DFT code's match a calculation with all the electrons."}, "notes": ["A Bader charge is not an oxidation state: in a salt it's usually smaller, and in an alloy it also counts how the atoms share the space.", "Our own script averages the atoms' charges, and gives any maximum of the density on a bond between two like atoms of a non-metal or metalloid to those atoms.", "The values leave out spin–orbit coupling.", "The remaining notes are on the crystal's structure and ground state.", "r²SCAN puts Eu's filled 4f levels too high, which narrows the gap of a compound of divalent Eu or closes it, and its volume can be 5% too small.", "In an intermetallic compound, boride, carbide or silicide of a transition metal, the gap in r²SCAN can be too wide as well as too narrow.", "r²SCAN can choose the wrong magnetic order, or give one to a crystal that really has none."], "structure": {"cell": {"a": 6.941, "c": 8.714}, "sites": [["Eu", "2a", 0, 0, 0], ["Ir", "8i", 0.1592, 0.1592, 0.3978], ["In", "4c", 0, 0.5, 0], ["Ge", "8i", 0.1817, 0.1817, 0.694]], "relaxed_in": "r²SCAN", "starting_structure": "a calculated one from the Materials Project"}, "values": {"mean_charges_e": {"Eu": 1.41, "Ir": -1.02, "In": 0.68, "Ge": 0.33}, "mean_basin_volumes_Å3": {"Eu": 19.6, "Ir": 21.6, "In": 19.0, "Ge": 16.5}}, "ground_state": {"method": "r²SCAN", "program": "our DFT code", "energy_above_hull_meV_per_atom": 0, "magnetic_order": "antiferromagnetic"}, "run_times": {"this_property": ["Our DFT code, r²SCAN single point with Bader charges (22 atoms, 216 k-points, spin-polarised): 59 s on 16 vCPUs (AMD EPYC)."]}}